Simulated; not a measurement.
{"formula": "MoN2", "space_group": "P6_3/mmc", "property": "lattice thermal conductivity", "of": {"temperature_K": 600}, "method": {"name": "the phonons' Boltzmann equation with three-phonon, four-phonon and isotope scattering, and wave-like tunnelling between branches, on forces from r²SCAN", "program": "The DFT code, phono3py 4.13 and FourPhonon 1.3, with our own scripts for the force constants", "known_error": "In our test of r²SCAN near 300 K on 44 crystals that are bonded in three dimensions, it lay typically 13% above single crystals' measured values and 50% above polycrystals', and one in ten was off by a factor of 2."}, "notes": ["The conductivity is a mean over directions, for the perfect lattice as it is at 0 K, whether or not that survives to this temperature.", "The force constants were fitted to the forces in 92 randomly displaced supercells, with Born charges found by perturbation theory with r²SCAN.", "The strongest bonds set the cubic forces' share, which says little of a loosely held atom.", "The carriers' medians are weighted by the heat that each mode carries, and that of the free path needn't be the product of the other two. These medians follow whichever modes still carry the heat, so more scattering can raise them.", "Branches are counted from the lowest at each wavevector.", "The phonons' mesh has 2,023 wavevectors, and a listed mode's share of the heat is that of all its equivalent wavevectors together. The modes nearest Γ also stand for the longer waves that the mesh misses, so their shares, and those of the lowest frequencies, depend on the mesh.", "The grains' walls are taken to scatter every phonon. The values by axis within one grain have the bulk crystal's tunnelling.", "Wavevectors q are in the reciprocal axes of the conventional cell.", "The remaining notes are on the crystal's structure and ground state.", "The gap in r²SCAN is typically 20 to 30% too narrow, by our tests."], "values": {"conductivity_W_per_m_K": 60, "conductivity_by_axis_W_per_m_K": {"a": 59, "b": 59, "c": 63}, "isotopically_pure_conductivity_W_per_m_K": 71, "conductivity_in_100_nm_grains_W_per_m_K": 31, "conductivity_by_axis_within_one_100_nm_grain_W_per_m_K": {"a": 33, "b": 33, "c": 28}, "frequency_below_which_heat_is_carried_in_100_nm_grains_cm-1": {"50%": 210, "90%": 313}, "percent_of_heat_by_the_lowest_three_branches_in_100_nm_grains": 60, "lattice_thermal_diffusivity_mm2_per_s": 16, "isochoric_heat_capacity_MJ_per_m3_K": 3.75, "heat_carriers": {"median_free_path_nm": 65, "median_speed_km_per_s": 5.1, "median_lifetime_ps": 13, "percent_of_heat_capacity_that_carries_half_the_heat": 2.1}, "frequency_below_which_heat_is_carried_cm-1": {"50%": 161, "90%": 281}, "percent_of_heat_by_frequency_cm-1": {"0 to 50": 5, "50 to 100": 23, "100 to 150": 17, "150 to 200": 18, "200 to 250": 19, "250 to 300": 11, "300 to 350": 3, "over 350": 3}, "percent_of_heat_by_branch": {"1": 21, "2": 23, "3": 24, "4": 13, "5": 13, "6": 3, "7 to 18": 3}, "modes_that_carry_the_most_heat": [{"branch": 3, "at": "q = (1/17, 0, 0)", "equivalent_wavevectors": 6, "frequency_cm-1": 67, "speed_km_per_s": 8.6, "lifetime_ps": 78, "percent_of_heat": 4.0}, {"branch": 3, "at": "q = (1/17, 0, 1/7)", "equivalent_wavevectors": 12, "frequency_cm-1": 95, "speed_km_per_s": 9.8, "lifetime_ps": 32, "percent_of_heat": 3.5}, {"branch": 2, "at": "q = (1/17, 0, 1/7)", "equivalent_wavevectors": 12, "frequency_cm-1": 60, "speed_km_per_s": 6.0, "lifetime_ps": 83, "percent_of_heat": 3.4}, {"branch": 3, "at": "q = (0, 0, 1/7)", "equivalent_wavevectors": 2, "frequency_cm-1": 73, "speed_km_per_s": 12, "lifetime_ps": 110, "percent_of_heat": 2.9}, {"branch": 4, "at": "q = (1/17, 0, 2/7)", "equivalent_wavevectors": 12, "frequency_cm-1": 153, "speed_km_per_s": 8.8, "lifetime_ps": 31, "percent_of_heat": 2.2}, {"branch": 5, "at": "q = (0, 0, 2/7)", "equivalent_wavevectors": 2, "frequency_cm-1": 143, "speed_km_per_s": 11, "lifetime_ps": 110, "percent_of_heat": 2.1}, {"branch": 2, "at": "q = (1/17, 0, 0)", "equivalent_wavevectors": 6, "frequency_cm-1": 43, "speed_km_per_s": 5.5, "lifetime_ps": 92, "percent_of_heat": 1.9}, {"branch": 1, "at": "q = (1/17, 0, 1/7)", "equivalent_wavevectors": 12, "frequency_cm-1": 51, "speed_km_per_s": 5.2, "lifetime_ps": 64, "percent_of_heat": 1.9}], "heat_capacity_weighted_anharmonic_linewidth_percent_of_frequency": 0.7, "cubic_forces_at_classical_thermal_displacements_percent_of_harmonic": 14, "four_phonon_percent_of_heat_carrying_phonons_scattering": 2, "tunnelling_percent_of_conductivity": 0}, "structure": {"cell": {"a": 2.912, "c": 7.715}, "sites": [["Mo", "2c", "1/3", "2/3", 0.25], ["N", "4e", 0, 0, 0.0893]], "relaxed_in": "r²SCAN", "starting_structure": "a calculated one from the Open Quantum Materials Database"}, "ground_state": {"method": "r²SCAN", "program": "dft", "energy_above_hull_meV_per_atom": 32, "magnetic_order": "none"}, "notes_on_the_results": {"notes": ["The conductivity would be 3% higher without four-phonon scattering, and 3% lower in the relaxation-time approximation.", "Our own correction for the longest sound waves, which phono3py's mesh samples poorly, gives 9% of the conductivity.", "By the fitted force constants, the lowest optical mode at Γ is 161 cm⁻¹, moving the atoms mostly perpendicular to c, with 89% of its kinetic energy on Mo and 11% on N; and the lowest mode of the waves that double the cell, at A, is 111 cm⁻¹, moving the atoms mostly perpendicular to c, with 82% of its kinetic energy on Mo and 18% on N.", "A separate calculation of its harmonic spectrum, by frozen waves, found no imaginary mode at its own wavevectors."]}, "run_times": {"this_property": ["Drawing of randomly displaced supercells: 1 s on 4 vCPUs (Intel Xeon).", "r²SCAN single point, 84 runs: from 8 s (18 atoms, 32 k-points) to 24 s (30 atoms, 24 k-points) on 4 vCPUs (AMD EPYC), summing to 20 min.", "r²SCAN single point, 12 runs (30 atoms): from 8 s to 12 s (both of those: 36 k-points) on 16 vCPUs (AMD EPYC), summing to 2.0 min.", "r²SCAN DFPT permittivity and Born charges with their ground state (6 atoms, 484 k-points, further k-points of its own for the field's response): 18 s on 4 vCPUs (AMD EPYC).", "phono3py and FourPhonon, phonon Boltzmann transport with three-phonon scattering and randomly sampled four-phonon processes, after a fit of force constants to given forces (6 atoms, 2,023 three-phonon q-points): 3.9 min on 16 vCPUs (AMD EPYC).", "Together these used 3.0 vCPU-hours."]}}